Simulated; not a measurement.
{"formula": "YNiZn2", "space_group": "Cmcm", "property": "Bader charges", "method": {"name": "r²SCAN, with Bader's analysis of the density", "program": "our DFT code", "known_error": "In our tests on over 100 crystals, our DFT code's and VASP's mean charges of an element differed by 0.01 e in the median, and by about 0.3 e at most, in perchlorates, where our DFT code's match a calculation with all the electrons."}, "notes": ["A Bader charge is not an oxidation state: in a salt it's usually smaller, and in an alloy it also counts how the atoms share the space.", "Our own script averages the atoms' charges, and gives any maximum of the density on a bond between two like atoms of a non-metal or metalloid to those atoms.", "Electrons between the atoms, as in an electride, count as an atom's unless the density has a maximum there."], "structure": {"cell": {"a": 3.974, "b": 9.378, "c": 7.186}, "sites": [["Y", "4c", 0, 0.0629, 0.25], ["Ni", "4c", 0, 0.7798, 0.25], ["Zn", "8f", 0, 0.3487, 0.055]], "relaxed_in": "r²SCAN", "starting_structure": "a calculated one from the Open Quantum Materials Database"}, "values": {"mean_charges_e": {"Y": 1.6, "Ni": -0.87, "Zn": -0.37}, "mean_basin_volumes_Å3": {"Y": 15.6, "Ni": 16.4, "Zn": 17.5}}, "ground_state": {"method": "r²SCAN", "program": "our DFT code", "energy_above_hull_meV_per_atom": 4, "magnetic_order": "none"}, "run_times": {"this_property": ["Our DFT code, r²SCAN single point with Bader charges (8 atoms, 800 k-points): 33 s on 4 vCPUs (AMD EPYC)."]}}